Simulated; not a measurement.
{"formula": "Zn2GeSiAs4", "space_group": "I-4", "property": "effective masses", "method": {"name": "r²SCAN without spin–orbit coupling or phonons, as the bare bands' conductivity masses, averaged over each edge's carriers at 300 K", "program": "The DFT code and BoltzTraP2 26.3.1", "known_error": "In our tests against HSE06 with spin–orbit coupling, r²SCAN's mean masses were 8% off for the electrons of 12 semiconductors and 13% off for the holes of nine, which were mostly too light."}, "notes": ["A carrier's mass is the harmonic mean over directions.", "The distance to the next band is the least at one k-point, among the states within 0.1 eV of the edge.", "Coordinates of k are in the reciprocal axes of the conventional cell."], "structure": {"cell": {"a": 5.64, "c": 11.06}, "sites": [["Zn", "2a", 0, 0, 0], ["Zn", "2c", 0, 0.5, 0.25], ["Ge", "2b", 0, 0, 0.5], ["Si", "2d", 0, 0.5, 0.75], ["As", "8g", 0.2431, 0.256, 0.6276]], "relaxed_in": "r²SCAN", "starting_structure": "a calculated one from the Open Quantum Materials Database"}, "values": {"electron_mass_mₑ": 0.2, "electron_masses_by_direction_mₑ": {"in the ab plane": 0.2, "along c": 0.18}, "electron_density_of_states_mass_mₑ": 0.32, "effective_density_of_conduction_states_at_300_K_per_cm3": 4.5e+18, "conduction_bottom_at": "zone-boundary point k = (0.5, 0.5, 0)", "distance_to_the_next_conduction_band_eV": 0.43, "hole_mass_mₑ": 0.36, "hole_masses_by_direction_mₑ": {"in the ab plane": 0.38, "along c": 0.32}, "hole_density_of_states_mass_mₑ": 0.53, "effective_density_of_valence_states_at_300_K_per_cm3": 9.6e+18, "valence_top_at": "Γ", "distance_to_the_next_valence_band_eV": 0.01}, "ground_state": {"method": "r²SCAN", "program": "dft", "energy_above_hull_meV_per_atom": 0, "magnetic_order": "none"}, "notes_on_the_results": {"notes": ["The remaining notes are on the crystal's structure and ground state.", "At its size, the gap in r²SCAN is typically 20 to 40% too narrow, by our tests, and can be under half the real one."]}, "run_times": {"this_property": ["r²SCAN single point with band energies (8 atoms, 4×4×4 k-mesh, bands at 49 k-points): 10 s on 4 vCPUs (AMD EPYC).", "r²SCAN single point with band energies, 5 runs (8 atoms, 4×4×4 k-mesh): from 13 s (bands at 260 k-points) to 26 s (bands at 320 k-points) on 16 vCPUs, summing to 89 s.", "BoltzTraP2, band interpolation and Boltzmann transport (8 atoms, 4 bands, 781 irreducible k-points): 29 s on 4 vCPUs (AMD EPYC).", "Together these used 26 vCPU-minutes."]}}